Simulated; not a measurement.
{"formula": "Sr2InSn2", "space_group": "P4/mnc", "property": "Mössbauer parameters", "of": {"nucleus": "119Sn"}, "method": {"name": "r²SCAN", "program": "dft", "known_error": "In our tests its isomer shifts missed 27 measured ones by 0.12 mm/s on average, and its splittings were typically a quarter off, and too large for tin(II)."}, "notes": ["The parameters are for atoms at rest. Velocities are for the γ ray of 23.87 keV. The splitting has the sign of eQVzz, for the excited level's tabulated quadrupole moment Q of −132 mb (Stone, IAEA, INDC(NDS)-0833, 2021).", "The isomer shift is against CaSnO₃ or SnO₂, from the density at the nucleus by a straight line that is fitted to the measured shifts of 27 sites. How well it ranks similar crystals hasn't been tested.", "Spin–orbit coupling is left out, which can move the gradients at and beside In and Sn. In our tests it moved some heavy elements' by next to nothing, and Bi's in Bi₂Se₃ by over half."], "structure": {"cell": {"a": 7.98, "c": 10.137}, "sites": [["Sr", "8h", 0.1677, 0.3264, 0], ["In", "4e", 0, 0, 0.2122], ["Sn", "8g", 0.1307, 0.6307, 0.25]], "relaxed_in": "r²SCAN", "starting_structure": "a calculated one from the Alexandria database"}, "values": {"sites": {"Sn": {"isomer_shift_mm_per_s": 2.14, "quadrupole_splitting_mm_per_s": 2.1, "Vzz_1e21_V_per_m2": -25.3, "asymmetry": 0.11, "Vzz_axis": "along c"}}}, "ground_state": {"method": "r²SCAN", "program": "dft", "energy_above_hull_meV_per_atom": 69, "magnetic_order": "none"}, "notes_on_the_results": {"notes": ["By Löwdin's projections, Sn's valence shell holds 1.35 s and 2.87 p electrons, of which the p orbital along the axis of Vzz holds 1.20 electrons, and the two across it 0.83 each on average. These counts move charge from anions to cations, so they compare only between sites with like neighbours, and to about 0.03 electron. In our tests such counts followed large changes of a gradient, but not always those of about 10%. In a few test crystals an s electron was worth about +3.6 mm/s of shift, and a p electron −0.4.", "The remaining notes are on the crystal's structure and ground state.", "Another structure of this formula, one from Alexandria in space group C2/m, lies 26 meV per atom below the crystal."]}, "run_times": {"this_property": ["r²SCAN single point with electric field gradients, 2 runs (20 atoms): 12 s (150 k-points) and 29 s (288 k-points) on 16 vCPUs (Intel Xeon).", "r²SCAN single point (20 atoms, 150 k-points): 40 s on 16 vCPUs (Intel Xeon).", "Together these used 22 vCPU-minutes."]}}